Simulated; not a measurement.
{"formula": "Ba2InTaO6", "space_group": "Fm-3m", "property": "lattice thermal conductivity", "of": {"temperature_K": 600}, "method": {"name": "the phonons' Boltzmann equation with three-phonon, four-phonon and isotope scattering, and wave-like tunnelling between branches, on forces from r²SCAN", "program": "The DFT code, phono3py 4.13 and FourPhonon 1.3, with our own scripts for the force constants", "known_error": "In our test of r²SCAN near 300 K on 7 crystals with such strongly damped phonons, it was typically a factor of 1.4 from the measured value, and mostly too low."}, "notes": ["The crystal is taken as perfectly ordered, and any mixing of its elements on one kind of site, as in a solid solution, would usually lower the conductivity, and greatly if their masses differ widely.", "The conductivity is a mean over directions, for the perfect lattice as it is at 0 K, whether or not that survives to this temperature.", "The force constants were fitted to the forces in 52 randomly displaced supercells, with Born charges found by perturbation theory with r²SCAN.", "The strongest bonds set the cubic forces' share, which says little of a loosely held atom.", "The carriers' medians are weighted by the heat that each mode carries, and that of the free path needn't be the product of the other two. These medians follow whichever modes still carry the heat, so more scattering can raise them.", "Branches are counted from the lowest at each wavevector.", "The phonons' mesh has 729 wavevectors, and a listed mode's share of the heat is that of all its equivalent wavevectors together. The modes nearest Γ also stand for the longer waves that the mesh misses, so their shares, and those of the lowest frequencies, depend on the mesh. The four-phonon rates are sampled at random, so the lifetime and share of a mode that is scattered mostly that way can be far off.", "Tunnelling between branches is in the conductivity, and is left out of the shares of the heat and of the medians.", "The grains' walls are taken to scatter every phonon.", "Wavevectors q are in the reciprocal axes of the conventional cell.", "The values leave out spin–orbit coupling.", "The remaining notes are on the crystal's structure and ground state.", "In a wide-gap oxide of Ti, V, Nb, Ta, Mo or W, the gap in r²SCAN is typically 0 to 15% below the measured edge of absorption, by our tests."], "caution": "Some of these results are doubtful; see the notes after them.", "values": {"conductivity_W_per_m_K": 3.2, "isotopically_pure_conductivity_W_per_m_K": 3.2, "conductivity_in_100_nm_grains_W_per_m_K": 2.8, "frequency_below_which_heat_is_carried_in_100_nm_grains_cm-1": {"50%": 104, "90%": 307}, "percent_of_heat_by_the_lowest_three_branches_in_100_nm_grains": 47, "lattice_thermal_diffusivity_mm2_per_s": 1.2, "isochoric_heat_capacity_MJ_per_m3_K": 2.74, "heat_carriers": {"median_free_path_nm": 5.5, "median_speed_km_per_s": 2.9, "median_lifetime_ps": 3.0, "percent_of_heat_capacity_that_carries_half_the_heat": 1.8}, "frequency_below_which_heat_is_carried_cm-1": {"50%": 83, "90%": 292}, "percent_of_heat_by_frequency_cm-1": {"0 to 50": 28, "50 to 100": 28, "100 to 150": 18, "150 to 200": 8, "200 to 250": 3, "250 to 300": 5, "300 to 350": 3, "350 to 400": 2, "over 400": 4}, "percent_of_heat_by_branch": {"1": 14, "2": 16, "3": 25, "4": 1, "5": 2, "6": 1, "7 to 30": 42}, "modes_that_carry_the_most_heat": [{"branch": 3, "at": "q = (1/9, 1/9, 1/9)", "equivalent_wavevectors": 8, "frequency_cm-1": 46, "speed_km_per_s": 5.8, "lifetime_ps": 14, "percent_of_heat": 9.5}, {"branch": 3, "at": "q = (1/3, 1/9, 1/9)", "equivalent_wavevectors": 24, "frequency_cm-1": 83, "speed_km_per_s": 4.7, "lifetime_ps": 5.5, "percent_of_heat": 5.5}, {"branch": 3, "at": "q = (2/9, 2/9, 0)", "equivalent_wavevectors": 12, "frequency_cm-1": 72, "speed_km_per_s": 5.1, "lifetime_ps": 6.5, "percent_of_heat": 4.2}, {"branch": 3, "at": "q = (2/9, 0, 0)", "equivalent_wavevectors": 6, "frequency_cm-1": 52, "speed_km_per_s": 5.5, "lifetime_ps": 9.1, "percent_of_heat": 4.1}, {"branch": 1, "at": "q = (1/9, 1/9, 1/9)", "equivalent_wavevectors": 8, "frequency_cm-1": 26, "speed_km_per_s": 3.2, "lifetime_ps": 14, "percent_of_heat": 3.0}, {"branch": 2, "at": "q = (1/9, 1/9, 1/9)", "equivalent_wavevectors": 8, "frequency_cm-1": 26, "speed_km_per_s": 3.2, "lifetime_ps": 14, "percent_of_heat": 3.0}, {"branch": 1, "at": "q = (2/9, 0, 0)", "equivalent_wavevectors": 6, "frequency_cm-1": 30, "speed_km_per_s": 3.1, "lifetime_ps": 15, "percent_of_heat": 2.2}, {"branch": 2, "at": "q = (2/9, 0, 0)", "equivalent_wavevectors": 6, "frequency_cm-1": 30, "speed_km_per_s": 3.1, "lifetime_ps": 15, "percent_of_heat": 2.2}], "heat_capacity_weighted_anharmonic_linewidth_percent_of_frequency": 5.2, "cubic_forces_at_classical_thermal_displacements_percent_of_harmonic": 21, "four_phonon_percent_of_heat_carrying_phonons_scattering": 22, "tunnelling_percent_of_conductivity": 16}, "structure": {"cell": {"a": 8.305}, "sites": [["Ba", "8c", 0.25, 0.25, 0.25], ["In", "4a", 0, 0, 0], ["Ta", "4b", 0.5, 0.5, 0.5], ["O", "24e", 0.2604, 0, 0]], "relaxed_in": "r²SCAN", "starting_structure": "a calculated one from the Materials Project"}, "ground_state": {"method": "r²SCAN", "program": "dft", "energy_above_hull_meV_per_atom": 0, "magnetic_order": "none"}, "notes_on_the_results": {"notes": ["The conductivity would be 31% higher without four-phonon scattering, and 1% lower in the relaxation-time approximation.", "Our own correction for the longest sound waves, which phono3py's mesh samples poorly, gives 10% of the conductivity.", "Tunnelling isn't calculated again for the mean values without four-phonon scattering, with one isotope of each element and in grains, but is held at 0.51 W/(m K).", "By the fitted force constants, the lowest optical mode at Γ is 72 cm⁻¹, with 100% of its kinetic energy on O; and the lowest mode of the waves that double the cell, at L, is 82 cm⁻¹, moving the atoms mostly across the wavevector, with 77% of its kinetic energy on Ba and 19% on Ta.", "At 600 K its phonons are strongly damped. Heat then also shifts their frequencies, which is left out, and can change the value by a third or more.", "A separate calculation of its harmonic spectrum, by frozen waves, found no imaginary mode at its own wavevectors."]}, "run_times": {"this_property": ["Drawing of randomly displaced supercells: 1 s on 4 vCPUs (Intel Xeon).", "r²SCAN single point, 32 runs: from 15 s (30 atoms, 12 k-points) to 36 s (40 atoms, 12 k-points) on 4 vCPUs (AMD EPYC), summing to 12 min.", "r²SCAN single point, 24 runs (50 atoms): from 8 s (2×2×2 k-mesh) to 19 s (12 k-points) on 16 vCPUs (AMD EPYC), summing to 4.2 min.", "r²SCAN DFPT permittivity and Born charges with their ground state (10 atoms, 4×4×4 k-mesh, further k-points of its own for the field's response): 34 s on 4 vCPUs (AMD EPYC).", "phono3py and FourPhonon, phonon Boltzmann transport with three-phonon scattering and randomly sampled four-phonon processes, after a fit of force constants to given forces (10 atoms, 729 three-phonon q-points): 51 s on 16 vCPUs (AMD EPYC).", "Together these used 2.2 vCPU-hours."]}}